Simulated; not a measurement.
{"formula": "CuMnO2", "space_group": "C2/m", "property": "the elastic constants, and the bulk, shear and Young's moduli", "method": {"name": "small strains, starting from the crystal as relaxed in rVV10", "program": "VASP 6.6.1", "run_in": "rVV10", "as_run": ["VASP strained the relaxed crystal, in rVV10."], "by_quantity": ["bulk modulus: rVV10, Hill's mean"], "in_general": "The cell is strained slightly along each independent direction, its atoms are relaxed, and the elastic constants are read from the stresses, in the ground state's own method and magnetic order. The moduli are Hill's means for a dense polycrystal at 0 K. They say how a perfect crystal gives at first, and nothing of when it yields or breaks. Our DFT code, VASP or ABINIT gives the forces and stresses, and our own scripts fit the constants to them. Outside our DFT code they also relax the atoms, and they correct VASP's stress for its cutoff."}, "notes": ["VASP strained the relaxed crystal, in rVV10."], "caution": "Some of these results are doubtful; see the notes after them.", "values": {"bulk_modulus_in_GPa": 114, "shear_modulus_in_GPa": 40, "Young's_modulus_in_GPa": 108}, "structure": {"cell": {"a": 5.656, "b": 2.896, "c": 5.956, "beta": 103.92}, "sites": [["Cu", "2a", 0, 0, 0], ["Mn", "2d", 0, 0.5, 0.5], ["O", "4i", 0.0917, 0, 0.3204]], "relaxed_in": "rVV10", "starting_structure": "a calculated one from the Materials Project"}, "notes_on_the_results": {"notes": ["Elastic constants in GPa (atoms relaxed under strains of about 1%, x along a and y in the plane of a and b, averaged over magnetic domains): C₁₁ = 108, C₁₂ = 56.0, C₁₃ = 79.3, C₂₂ = 234, C₂₃ = 110, C₃₃ = 349, C₄₄ = 29.4, C₅₅ = 18.6, C₆₆ = 37.8, C₁₅ = −0.7, C₂₅ = −1.7, C₃₅ = −1.3, C₄₆ = −4.2.", "A polycrystal, by Hill's mean: bulk modulus 114 GPa, shear modulus 40.2 GPa, Young's modulus 108 GPa, Poisson's ratio 0.34. The crystal is so anisotropic that the mean is only a rough guide, since Reuss's and Voigt's bounds put the bulk modulus between 96.1 and 131 GPa and the shear modulus between 33.4 and 46.9 GPa."]}, "run_times": {"this_calculation": ["The learned potential PET-OMat, finite-difference Hessian to precondition DFT's relaxation, 13 runs (8 atoms): 9 to 11 s each on 4 vCPUs (Intel Xeon), summing to 2.3 min.", "VASP, rVV10 relaxation in a fixed cell for the elastic constants, 13 runs (8 atoms, 637 k-points, spin-polarised): from 11 min (2 steps) to 18 min (3 steps) on 16 vCPUs, summing to 3.3 h.", "Together these used 52 vCPU-hours."]}}